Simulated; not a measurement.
{"formula": "Ti2WRh9", "space_group": "R3m", "property": "Bader charges", "method": {"name": "r²SCAN, with Bader's analysis of the density", "program": "our DFT code", "known_error": "In our tests on over 100 crystals, our DFT code's and VASP's mean charges of an element differed by 0.01 e in the median, and by about 0.3 e at most, in perchlorates, where our DFT code's match a calculation with all the electrons."}, "notes": ["A Bader charge is not an oxidation state: in a salt it's usually smaller, and in an alloy it also counts how the atoms share the space.", "Our own script averages the atoms' charges, and gives any maximum of the density on a bond between two like atoms of a non-metal or metalloid to those atoms.", "Electrons between the atoms, as in an electride, count as an atom's unless the density has a maximum there.", "The values leave out spin–orbit coupling."], "structure": {"cell": {"a": 5.428, "c": 19.728}, "sites": [["Ti", "3a", 0, 0, 0], ["Ti", "3a", 0, 0, 0.2199], ["W", "3a", 0, 0, 0.4388], ["Rh", "9b", 0.1652, 0.8348, 0.7752], ["Rh", "9b", 0.1659, 0.8341, 0.5521], ["Rh", "9b", 0.1682, 0.8318, 0.3306]], "relaxed_in": "r²SCAN", "starting_structure": "a calculated one, made by putting other elements into a structure from the Materials Project or the Crystallography Open Database and relaxing it with the learned potential PET-OMat"}, "values": {"mean_charges_e": {"Ti": 1.55, "W": 1.07, "Rh": -0.46}, "mean_basin_volumes_Å3": {"Ti": 8.9, "W": 13.2, "Rh": 15.2}}, "ground_state": {"method": "r²SCAN", "program": "our DFT code", "energy_above_hull_meV_per_atom": 7, "magnetic_order": "none"}, "notes_on_the_results": {"notes": ["The remaining notes are on the crystal's structure and ground state.", "The crystal lies 7 meV per atom above another structure of this formula, one from Alexandria in space group P4/mmm."]}, "run_times": {"this_property": ["Our DFT code, r²SCAN single point with Bader charges (12 atoms, 675 k-points): 51 s on 4 vCPUs (AMD EPYC)."]}}